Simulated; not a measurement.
{"formula": "CrW3O12", "space_group": "P1", "property": "Seebeck coefficient against doping and temperature", "of": {"carriers": "electrons"}, "method": {"name": "Boltzmann equation at a constant relaxation time, on HSE06's bands with spin–orbit coupling, as our own script fitted them to its levels and r²SCAN's", "program": "The DFT code and BoltzTraP2 26.3.1", "known_error": "In our only tests with gaps over 1 eV in r²SCAN, on three oxides and TiCoSb, whose gaps reach 2.2 eV, it fell short of all 14 measured coefficients, typically by a third."}, "notes": ["BoltzTraP2 interpolated the bands from 433 k-points that symmetry leaves distinct, and misses further points near the edges by about 1 meV.", "Each mass is that of one parabolic band with as many electrons and the same conductivity or Seebeck coefficient.", "The values without an axis are for grains of all orientations side by side. In so low a symmetry the axes are the conductivity's principal ones, which are found anew at each doping and temperature.", "While one sign of carrier conducts, the coefficient depends on how the relaxation time changes with energy, and not on its length. The second set of values has scattering in proportion to the density of states, which in doped crystals missed measurements by more, nearly always falling short, and sometimes had the wrong sign.", "Doping only moves the Fermi level in the static crystal's bands, which is crude at 10²¹ per cm³. Phonon drag and polarons are left out, and whether the crystal can be so doped or so heated isn't calculated.", "The remaining notes are on the crystal's structure and ground state.", "The gap in r²SCAN is typically 20 to 30% too narrow, by our tests."], "caution": "Some of these results are doubtful; see the notes after them.", "structure": {"cell": {"a": 5.226, "b": 5.381, "c": 7.284, "alpha": 88.44, "beta": 89.94, "gamma": 90.11}, "sites": [["Cr", "1a", 0, 0, 0], ["W", "1a", 0.0127, 0.1208, 0.4999], ["W", "1a", 0.4882, 0.5011, 0.03], ["W", "1a", 0.4954, 0.623, 0.5312], ["O", "1a", 0.0766, 0.0767, 0.2668], ["O", "1a", 0.2016, 0.3456, 0.9892], ["O", "1a", 0.2163, 0.8072, 0.5711], ["O", "1a", 0.2714, 0.8592, 0.9802], ["O", "1a", 0.2862, 0.3048, 0.5644], ["O", "1a", 0.4299, 0.5905, 0.2765], ["O", "1a", 0.5778, 0.5771, 0.7829], ["O", "1a", 0.7022, 0.2602, 0.0708], ["O", "1a", 0.7228, 0.8685, 0.4945], ["O", "1a", 0.783, 0.3665, 0.4892], ["O", "1a", 0.8049, 0.7802, 0.064], ["O", "1a", 0.9179, 0.0669, 0.7876]], "relaxed_in": "r²SCAN", "starting_structure": "a calculated one from the Alexandria database"}, "values": {"net_doping_per_cm3": [1e+18, 1e+19, 1e+20, 1e+21], "seebeck_coefficient_microvolt_per_K": {"300 K": [-723, -524, -328, -145], "600 K": [-792, -593, -395, -198], "900 K": [-820, -622, -424, -225]}, "seebeck_coefficient_with_scattering_by_density_of_states_microvolt_per_K": {"300 K": [-631, -433, -244, -95], "600 K": [-744, -546, -349, -162], "900 K": [-791, -593, -395, -200]}, "seebeck_coefficient_by_axis_microvolt_per_K": {"best conducting": {"300 K": [-723, -524, -328, -145], "600 K": [-791, -593, -395, -198], "900 K": [-819, -621, -422, -223]}, "second": {"300 K": [-714, -516, -320, -138], "600 K": [-785, -586, -388, -192], "900 K": [-817, -619, -420, -224]}, "third": {"300 K": [-734, -535, -339, -153], "600 K": [-801, -602, -404, -207], "900 K": [-828, -630, -431, -229]}}, "conductivity_over_relaxation_time_1e18_per_ohm_m_s": {"300 K": [0.0094, 0.094, 0.92, 7.9], "600 K": [0.0063, 0.063, 0.63, 5.7], "900 K": [0.0047, 0.047, 0.47, 4.3]}, "conductivity_over_relaxation_time_by_axis_1e18_per_ohm_m_s": {"best conducting": {"300 K": [0.017, 0.17, 1.7, 14], "600 K": [0.011, 0.11, 1.1, 10], "900 K": [0.0085, 0.085, 0.84, 7.8]}, "second": {"300 K": [0.0062, 0.062, 0.61, 5.0], "600 K": [0.0039, 0.039, 0.39, 3.5], "900 K": [0.0029, 0.028, 0.28, 2.6]}, "third": {"300 K": [0.0049, 0.049, 0.48, 4.3], "600 K": [0.0036, 0.036, 0.35, 3.3], "900 K": [0.0028, 0.028, 0.27, 2.6]}}, "fermi_level_above_the_conduction_band_bottom_eV": {"300 K": [-0.15, -0.09, -0.03, 0.05], "600 K": [-0.37, -0.25, -0.13, 0.0], "900 K": [-0.6, -0.42, -0.24, -0.06]}, "conductivity_mass_in_electron_masses": {"300 K": [3.0, 3.0, 3.1, 3.6], "600 K": [4.5, 4.5, 4.5, 4.9], "900 K": [6.0, 6.0, 6.1, 6.5]}, "seebeck_mass_in_electron_masses": {"300 K": [5.9, 5.9, 5.9, 5.8], "600 K": [5.0, 5.0, 5.0, 4.7], "900 K": [4.2, 4.2, 4.2, 4.0]}, "highest_power_factor_over_relaxation_time_1e10_W_per_m_K2_s": {"300 K": 17, "600 K": 23, "900 K": 22}, "doping_at_that_power_factor_per_cm3": {"300 K": 7e+20, "600 K": 1e+21, "900 K": 1e+21}, "seebeck_coefficient_at_that_power_factor_microvolt_per_K": {"300 K": -171, "600 K": -198, "900 K": -225}, "gap_of_these_bands_eV": 2.95}, "ground_state": {"method": "r²SCAN", "program": "dft", "energy_above_hull_meV_per_atom": 60, "magnetic_order": "none"}, "notes_on_the_results": {"notes": ["The bands are r²SCAN's, corrected by a fit to HSE06's own levels at 44 k-points. Near the edges the fit misses a point that is left out of it by about 4 meV, on average.", "The bands have a gap of 2.95 eV, against a gap of 1.97 eV in r²SCAN with spin–orbit coupling.", "Within 0.3 eV of their bottom, the conduction bands have minima at a point near k = (0.08, −0.1, 0.08) (2 valleys, in one spin–orbit branch), at a point near k = (0.43, −0.46, 0.1) (2 valleys, in one spin–orbit branch, 0.01 eV higher), at a point near k = (0.35, 0.1, 0.21) (2 valleys, in one spin–orbit branch, 0.02 eV higher), at a point near k = (0.47, 0.44, −0.08) (2 valleys, in one spin–orbit branch, 0.04 eV higher) and further off at other points. Here k is in the reciprocal axes of the conventional cell. Valleys with a barrier of under 15 meV between them count as one. Where the coupling parts the spins, a valley that is named for a point may lie beside it.", "The highest power factor is sought among the dopings of 10¹⁷ to 10²¹ per cm³ that give the coefficient the carriers' own sign, and leave the Fermi level within 0.5 eV of the gap. At 600 and 900 K it is still rising at one of those limits."]}, "run_times": {"this_property": ["r²SCAN+SOC single point with band energies, 7 runs (16 atoms, 48 k-points): from 20 s (bands at 14 k-points) to 2.7 min (bands at 101 k-points) on 16 vCPUs (Intel Xeon), summing to 7.9 min.", "Gaussian-process model of a hybrid's correction to the bands, 3 runs: 3 to 7 s each on 4 vCPUs (AMD EPYC), summing to 15 s.", "HSE06+SOC single point with band energies, 2 runs (16 atoms, 24 k-points, light settings): 4.3 min (bands at 18 k-points) and 6.3 min (bands at 12 k-points) on 16 vCPUs (Intel Xeon).", "BoltzTraP2, band interpolation and Boltzmann transport (16 atoms, 32 bands, 433 irreducible k-points): 12 s on 4 vCPUs (AMD EPYC).", "BoltzTraP2, band interpolation and search for valleys (16 atoms, 32 bands, 433 irreducible k-points): 9 s on 4 vCPUs (AMD EPYC).", "Together these used 5.0 vCPU-hours."]}}